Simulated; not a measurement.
{"film": "CuAl2", "face": "θ-CuAl₂(101)", "precursor": "[Cu(Me-amd)]2", "co_reactants": ["AlH(CH3)2"], "abbreviations": {"HMe-amd": "N,N'-dimethylacetamidine, C4H10N2", "Me-amd": "N,N'-dimethylacetamidinate, C4H9N2"}, "about": "A calculated cycle of thermal atomic layer deposition (ALD), in growth on one face of the film itself, so it says nothing of nucleation on another material. Its values are calculated, and use a measurement only where they say so. The precursor and the process may never have been tried, and volatility wasn't calculated. * marks an adsorbed species, (g) a gas and (s) a solid. Formulas show which atoms are joined, and no multiple bonds.", "caveat": "In rev-vdW-DF2's tests of this slab with Cl, CO and an adatom, a finer k-mesh than the energies' moved an energy of adsorption by up to 0.03 eV (2.5%), a wider cell (where the site was the same) by 0.01 eV (1.1%), and more held layers by 0.11 eV (10.4%), where the percentages are of those energies' mean size. By rev-vdW-DF2's static energies this ending would take up more Al even at the film's Al-poor limit, so a lone fragment here binds to a face that would probably be partly covered. The film is taken to be this form of the crystal, though it may grow in another, or be amorphous.", "series": ["Thermal ALD on θ-CuAl₂(101) with AlH(CH3)2, in which the metal's precursor changes", "Thermal ALD on θ-CuAl₂(101) from [Cu(Me-amd)]2, in which the co-reactant changes", "Thermal ALD from [Cu(Me-amd)]2 and AlH(CH3)2, in which the film or its face changes"], "conditions": "[Cu(Me-amd)]2 at 10 Pa for 2 s, then AlH(CH3)2 at 100 Pa for 10 s, each followed by 5 s in vacuum. Single Cu(Me-amd) units are in equilibrium with larger molecules, which are taken to land as such units with no barrier. Single AlH(CH3)2 units are in equilibrium with larger molecules, which are taken to land as such units with no barrier.", "method": {"slab": "The slab was cut from the crystal at rev-vdW-DF2's lattice (a = 6.044, c = 4.870 Å), and is 6.3 Å thick, with its lowest 42% of atoms held and Al and Cu outermost. In rev-vdW-DF2 its surface energy is 20% above that of the lowest face that was tried, (001), at chemical potentials midway between those of the film's equilibria with its two neighbouring solids.", "dft": "Plane-wave PAW DFT in our DFT code. Each adsorbed fragment and each step was calculated alone on a slab about 11 to 14 Å wide. Learned potentials proposed poses and paths, and rev-vdW-DF2 gave the structures and the adsorbates' harmonic vibrations. r²SCAN+rVV10, optB88-vdW and RPBE are single points on those. optB88-vdW is close kin to rev-vdW-DF2, so their agreement shows little. RPBE has no dispersion, and can leave a molecule unbound on those structures, which acts as a false barrier to its landing, so its kinetics means little for bulky precursors.", "network": "The steps were listed by rule: the loss of each ligand, the scissions of small fragments, chosen transfers of H and of ligands, and the ways to volatile products. A step outside that list may be faster. A metal complex or silane that any of our cycles doses is taken only in the pose in which it lands, even where a step makes it on the face. Some have a form that is lower by 0.2 to about 2 eV, so such a step can be far too slow. A larger ligand breaks down only by the one or two routes that a rough search with the learned potential PET-MAD found easiest, and takes H in one order. That choice matters: for one Ru precursor, adding other cycles' carbon fragments cut the growth 7 to 600 times, and the precursor's own deposition thousands of times. The co-reactant by itself runs on all this cycle's steps, which depend on the precursor's ligands, so its own deposit, and whether growth counts as self-limited, can differ greatly between cycles on one face.", "rates": "Harmonic transition-state theory, on the adsorbates' own modes less a saddle's lowest, with those under 50 cm⁻¹ raised to that, and ideal gases with their full entropy. There's no tunnelling, and equivalent paths count once. Diffusion and a molecule's landing in its adsorbed state are assumed to have no barrier. An atom joins or leaves a solid, with no barrier, as a bare adatom. On a flat face a lone one usually lies well above the solid, so the last ligand may leave more easily at a real step or island. A metal atom can also do so with one of the face's O, as at a kink, and in a further run with one halogen. Either can give etching, which may or may not be real. Where DFT's layers of a compound film's own elements, or of Al or Zn, gather into islands, atoms also pass straight between those and the solids, which can speed etching as well as growth, though a step's values are a lone adatom's. Other atoms first have to leave theirs.", "simulation": "Our own mean-field rate equations, with 15 sites a nm² and nothing fitted to measurements, ran from the clean face for up to 100 cycles. Residues can go on building up for thousands, so even a growth that isn't marked as still changing may later fall, or stop. By-products never return, one with a metal, Si or B but no C or H leaves no faster than its vapour pressure in that functional allows (where it isn't also a reactant, and the calculated solids and 100 Pa of O2 can make it up; RPBE's is often many powers of ten above the others', and can give false etching), and the face keeps its structure. In a cycle, residues stay on top and block the face, and a solid that their chemical potentials favour is only noted. The precursor was also run by itself, on the steps that all its cycles on this face share, and once more with its metal's carbides, nitrides, oxides and phosphides free to grow and one atomic layer of the film within reach. Any carbon of its own can also become graphite, with no barrier, in a third such run, and in no other. In those three its own O, and its N except on a nitride, are crowded as its other fragments are. No other solid has a surface of its own, so the model can miss the growth of an oxide that ends a real window. The cycles ended sooner only where they repeated exactly, or were very slow to integrate. Any others are marked as still changing if their deposit varied by over 5% plus 0.005 atoms a nm² in the last 30, unless they swing. A swing's mean can depend on the time steps. The metal and each calculated compound of the film's two elements can grow, with no barrier to nucleation or to mixing, though a bare metal atom reaches a compound only through its pure solid, and one atomic layer of the earlier film can react in each cycle, or in the whole of a reactant's run by itself. Many windows rest on that depth. Bare foreign adatoms that are under 1e-20 a site name no solid, unless the face also holds islands of them, or bare carbon chains.", "crowding": "A fragment's binding weakens as in DFT's layers of it, or of one with the same two or more atoms other than H, and steeply beyond the densest, which a small cell can make too sharp for a large ligand. Any other, and NH3, is raised by the layer's spreading pressure times its van der Waals footprint, and if it's volatile by at most its binding. Any attraction in DFT's layers is left out, unless single atoms gather into islands. A gas with a calculated vapour pressure counts as volatile above 1e-4 Pa, a sharp switch that can itself start or stop the growth. Only this cycle's own layers lend their curves, so another cycle on this face may crowd the same fragment differently. A molecule that may lie on top of the layer takes almost no room, so one that evaporates slowly can pile up past a layer. A metal complex's saddle is raised as its reactants are, and any other by the mean of its two sides. There are no hydrogen bonds between unlike species, so NH3 and H2O are hindered too much. In 5678 of our rev-vdW-DF2 calculations of a fragment or a saddle in a layer of another, made after this rule was chosen, the mean rise was 0.52 eV, and 0.80 eV by this rule, whose mean error was 0.50 eV (77% of the rises' mean size). 40% of those layers were of O, CO, Cl or F, and 75% on pure metals. A full layer can jam, since a step's products need their whole size in it, which can give a false lack of growth. Growth can be very sensitive to those sizes: making one residue 7% smaller cut one cycle's a hundredfold, and giving fragments that differ only in H their own sizes, in place of one, moved some onsets by over 200 K, in several functionals alike. The model also assumes that H crowds only H, that bare metal atoms crowd only each other, that a co-reactant's own O, N, halogen, Si, B, Al or Zn species crowd only each other (but for O beside a halide or oxide precursor), and that all the rest crowd each other. In DFT's layers those groups do crowd each other. The assumption stands in for a real layer's defects and for reactions on top of it, so the groups' amounts can add up to more than a real face holds. One further run has a single group. Where a layer was calculated in two cells, and its lone fragment binds more strongly in the wider one than in the narrower, that gain is left out, as is any smaller repulsion."}, "checks_against_measurements": ["This model missed our pass mark against published processes (70% of each outcome right, and temperatures within 50 K, better than guessing their median and 75% in order). So did an earlier version, whose cases guided its changes. It ran at its own doses, on flat faces, and is fitted to no case, but wasn't built blind to any. Growth counted, self-limited or not, at any temperature that the paper tried, unless one foreign solid stayed favoured. The figures are rev-vdW-DF2's. Its new cases are too few for a pass. Of 6 processes that grew the metal, it grew it in 3, but all of those are just old cases with one more dose. In 6 that grew an oxide or a nitride, it grew no metal, but nothing else either. For 7 precursors, its temperatures of decomposition were a mean 219 K from the published ones (42% of the absolute temperature; +162 K with its sign), or 120 K (23%; +40 K) if their carbon can become graphite, against 85 K for guessing their median. Many of the published ones are only upper bounds, and one is disputed. On the old cases, which are no test of the changes, it grew the metal in 19 of the 24 that did (RPBE in 4, and rev-vdW-DF2 in 2 if every adsorbate crowds every other), and wrongly in 3 of the 11 that didn't. It was off by 78 K (16%; +58 K) in 18 lowest reported temperatures of growth, against 47 K for guessing, and by 267 K (50%; +255 K) in 8 of decomposition, or 126 K (24%; +37 K) with graphite, against 86 K. Temperatures outside 50 to 650 °C count as those ends, and without graphite 9 of the 15 precursors didn't decompose below 650 °C. Most of the processes that grew the metal burn the ligands of Ru, Rh or Ir, and none confirms the model's growth from a chloride, or of a silicide or an aluminide.", "The model also missed our pass mark on published processes for Co, Cu, Ni, Pt, W and four nitrides, with no silicide or aluminide among them. They were listed beforehand, but the model was then changed after runs on closely related cycles, and a few weren't calculated. In rev-vdW-DF2 it grew the metal in 13 of 15 that did (7 if every adsorbate crowds every other, and 4 in RPBE), though two of those were only a Cu precursor's own decomposition. The count stayed at 13 until more of nitrogen's steps were added, which made it 14, but that came after these results had been seen, so the gain is no test. It grew the metal in just 2 of 12 more that had been set aside as poorer tests. It grew a conducting nitride in 2 of 10 that did, and only from 450 °C. Of 28 that gave an oxide, another nitride or nothing, it wrongly grew the conductor in 11 (4 with that crowding), and nothing in 14. With O₂ or O₃ as the only co-reactant, all 12 processes of Co, Cu, Ni and W really gave oxides, but it gave the metal in 7. It was off by a mean 122 K (23% of the absolute temperature; +89 K with its sign) in 11 lowest reported temperatures of growth, most of all on the nitrides, against 79 K for guessing their median. In 11 temperatures of decomposition, many only bounds and none on Cu or Ni, it was off by 264 K (51%; +264 K), or 135 K (26%; +84 K) with graphite, against 66 K. Those figures count as 650 °C the 2 that didn't grow below that, and the 7 that didn't decompose (1 with graphite).", "Against the tabulated enthalpies of 26 whole reactions of 12 precursors (halides, carbonyls and RuO₄), for each molecule of precursor, the mean absolute error was 1.57 eV (47% of the mean size) in rev-vdW-DF2, 1.59 (47%) in r²SCAN+rVV10, 1.94 (57%) in optB88-vdW and 1.76 (52%) in RPBE. Every one was too far uphill in every method, so the methods' spread doesn't show this error. VASP repeated three of them in all but RPBE, and was a further 0.05 to 0.36 eV uphill (2% to 13% of the error). In rev-vdW-DF2, 93 differences between them of over 0.3 eV (5.1 on average) were 15% off, and 95% had the right sign. So rev-vdW-DF2 missed our pass mark (0.5 eV and 15%). For 3 that burn two precursors' ligands, the mean absolute error was 5.53 eV (8.9% of the mean size) in rev-vdW-DF2, 4.46 (7.1%) in r²SCAN+rVV10, 5.67 (9.1%) in optB88-vdW and 4.88 (7.8%) in RPBE. So rev-vdW-DF2 missed our pass mark (the same).", "Against 15 barriers of small molecules on Ru, Rh, Ir and NiAl, derived from measurements (three are those of functionals that match molecular beams, one of them RPBE), the mean absolute error was 0.41 eV (46% of the mean size) in rev-vdW-DF2, 0.50 (55%) in r²SCAN+rVV10, 0.35 (39%) in optB88-vdW and 0.16 (18%) in RPBE. On average rev-vdW-DF2 put the 7 from the gas 0.56 eV (77%) too low, the 5 splittings on the surface 0.29 eV (31%) too low and the 3 recombinations 0.28 eV (22%) too high. In rev-vdW-DF2, 29 differences between them of over 0.2 eV (0.87 on average) were 58% off, and 86% had the right sign. So rev-vdW-DF2 missed our pass mark (0.2 eV and 25%, with differences under 50% off and 85% right in sign). RPBE met it. Trends between faces are barely tested. No measured case had a halogen, a precursor or a large ligand, or was on Mo or a silicide.", "Against 9 binding energies of H, O and small molecules on Ru, Rh and Ir, derived from measurements, the mean absolute error was 0.33 eV (29% of the mean size) in rev-vdW-DF2, 0.49 (43%) in r²SCAN+rVV10, 0.33 (29%) in optB88-vdW and 0.29 (25%) in RPBE. In rev-vdW-DF2, all of them were too strong. RPBE's error is mostly that of NH₃ and two alkanes, which it binds too weakly or not at all. In rev-vdW-DF2, 7 differences between them of over 0.2 eV (0.61 on average) were 25% off, and 100% had the right sign. So rev-vdW-DF2 missed our pass mark (0.2 eV and 25%, with differences under 50% off and 85% right in sign). Trends between faces are barely tested. No measured case had a halogen, a precursor or a large ligand, or was on Mo or a compound."], "this_network": {"fragments": 67, "steps": {"with a saddle": 101, "with no saddle on their lowest proposed path": 1}, "layers": 15}, "how_steps_are_given": "Each functional's list is the reaction energy and the barrier (electronic, in eV), and log10 of the rate constant per second at 200, 300 and 400 °C. All are for the bare face, and count from reactants that lie apart, so crowding changes them. A rate is the constant times each reactant's coverage, and a landing's is for one site at its dose's pressure. The bonds and the prefactor are rev-vdW-DF2's, and the prefactor goes with the electronic barrier at 300 °C. The lists of fastest steps rank only scissions, chosen transfers and desorption, and not additions or most other reverse steps, which may be faster.", "cycle": {"simulation": "rev-vdW-DF2's at 50 °C", "outcome": "growth; a dose converts or removes nearly all of the main solid within reach, so the amounts may depend on that assumed depth; the co-reactant by itself, from the clean face, goes on depositing its own metal", "its last cycle's balance for each Cu atom, to two figures, without traces but with side reactions, which an endless supply of gas can make huge": "0.5 [Cu(Me-amd)]2(g) + 2.7 [AlH(CH3)2]2(g) + 1.9 AlH(CH3)2(g) → 0.83 CuAl2(s) + 0.17 CuAl(s) + 0.57 Al(Me-amd)(CH3)2(g) + 0.28 AlH2(Me-amd)(g) + 4.5 Al(CH3)3(g) + 0.24 AlH2(CH3)(g) + 0.15 HMe-amd(g) + 3.1 H2(g)", "route": "One closed route along that cycle's net flows, for one unit of CuAl2. Others run beside it, so its net reaction needn't be the balance.", "net": {"reaction": "1/2 [Cu(Me-amd)]2(g) + 7/2 [AlH(CH3)2]2(g) → CuAl2(s) + Al(Me-amd)(CH3)2(g) + 4 Al(CH3)3(g) + 7/2 H2(g)", "electronic energy, and free energy at 200, 300 and 400 °C with each gas at 1 bar, in eV": {"rev-vdW-DF2": [-0.23, -3.58, -4.22, -4.86], "r²SCAN+rVV10": [-0.12, -3.47, -4.11, -4.75], "optB88-vdW": [0.18, -3.16, -3.8, -4.44], "RPBE": [-0.37, -3.72, -4.36, -5.0]}, "agreement": "The functionals agree on the sign at 300 °C, where they differ by up to 0.56 eV, or 14% of its mean size.", "by_other_methods": {"about": "Enthalpy at 298 K, partly from measurement. The gases and the solid's free atoms are in each method, in Gaussians, with rev-vdW-DF2's vibrations. The atoms condense by their elements' measured enthalpies of sublimation (CRC Handbook, 2000), and a compound forms from its elements in rev-vdW-DF2. It has no spin–orbit coupling, whose lowering of a heavy atom would put deposition further downhill. No rate or simulation uses it. Against the tabulated enthalpies of 12 reductions of gaseous halides and oxides by H₂, the mean absolute error was 0.46 eV (20% of the mean size) in ωB97M-V, 0.55 (23%) in ωB97M(2) and 0.35 (15%) in CCSD(T). So ωB97M-V missed our pass mark (0.5 eV and 15%). On the 26 reactions by which the slabs' methods were checked, the mean absolute error was 0.72 eV (21% of the mean size) in ωB97M-V, 0.85 (25%) in ωB97M(2) and 0.32 (9.4%) in CCSD(T). On the 3 that burn ligands, the mean absolute error was 1.68 eV (2.7% of the mean size) in ωB97M-V, 1.68 (2.7%) in ωB97M(2) and 0.32 (2.1%) in CCSD(T) (on the 1 that gave a value). No scored case had Rh or Ir.", "enthalpy_at_25_°C_eV": {"CCSD(T)": 0.08, "ωB97M-V": -0.34, "ωB97M(2)": 0.06}}}, "doses": [{"dose": "[Cu(Me-amd)]2", "sum": "1/2 [Cu(Me-amd)]2(g) + Al* → CuAl(s) + Me-amd*", "steps": [{"step": "[Cu(Me-amd)]2(g) → 2 Cu(Me-amd)*", "times": "1/2", "rev-vdW-DF2": [-4.99, 0.0, 3.7, 3.6, 3.6], "r²SCAN+rVV10": [-5.95, 0.0, 3.7, 3.6, 3.6], "optB88-vdW": [-4.98, 0.0, 3.7, 3.6, 3.6], "RPBE": [-2.92, 0.0, 3.7, 3.6, 3.6]}, {"step": "Cu(Me-amd)* → Cu* + Me-amd*", "rev-vdW-DF2": [0.11, 0.39, 8.1, 8.8, 9.3], "r²SCAN+rVV10": [0.29, 0.53, 6.6, 7.6, 8.3], "optB88-vdW": [0.07, 0.36, 8.4, 9.1, 9.5], "RPBE": [-0.03, 0.47, 7.3, 8.1, 8.7], "bonds_at_the_saddle": "Cu–N 2.51 Å", "log10_prefactor": 12.2}, {"step": "Cu* → Cu(s)", "reaction_energy_eV": {"rev-vdW-DF2": 0.0, "r²SCAN+rVV10": 0.02, "optB88-vdW": -0.02, "RPBE": 0.13}}, {"step": "Cu(s) + Al* → CuAl(s)", "reaction_energy_eV": {"rev-vdW-DF2": -0.46, "r²SCAN+rVV10": -0.43, "optB88-vdW": -0.48, "RPBE": -0.46}}]}, {"dose": "AlH(CH3)2", "sum": "CuAl(s) + 7/2 [AlH(CH3)2]2(g) + Me-amd* → CuAl2(s) + Al(Me-amd)(CH3)2(g) + 4 Al(CH3)3(g) + Al* + 7/2 H2(g)", "steps": [{"step": "[AlH(CH3)2]2(g) → 2 AlH(CH3)2*", "times": "7/2", "rev-vdW-DF2": [-1.19, 0.0, 4.8, 4.4, 2.9], "r²SCAN+rVV10": [-1.57, 0.0, 4.9, 4.8, 4.2], "optB88-vdW": [-1.21, 0.0, 4.8, 4.5, 3.1], "RPBE": [-0.15, 0.0, 3.0, 1.3, -0.3]}, {"step": "AlH(CH3)2* → Al(CH3)2* + H*", "times": "5", "rev-vdW-DF2": [-0.11, 0.13, 12.5, 12.7, 12.9], "r²SCAN+rVV10": [-0.16, 0.11, 12.7, 12.9, 13.0], "optB88-vdW": [-0.08, 0.13, 12.4, 12.7, 12.8], "RPBE": [-0.16, 0.13, 12.5, 12.7, 12.9], "bonds_at_the_saddle": "Al–H 2.77 Å", "log10_prefactor": 13.8}, {"step": "Al(CH3)2* + Me-amd* → Al(Me-amd)(CH3)2*", "rev-vdW-DF2": [-0.19, 0.0, 12.2, 12.1, 12.0], "r²SCAN+rVV10": [-0.26, 0.0, 13.0, 13.0, 12.8], "optB88-vdW": [-0.22, 0.0, 12.2, 12.0, 11.9], "RPBE": [0.06, 0.24, 9.0, 9.4, 9.7], "bonds_at_the_saddle": "Al–N 2.72 Å", "log10_prefactor": 12.1}, {"step": "Al(Me-amd)(CH3)2* → Al(Me-amd)(CH3)2(g)", "rev-vdW-DF2": [1.37, 1.37, 5.8, 8.2, 9.8], "r²SCAN+rVV10": [1.61, 1.61, 3.2, 6.0, 7.9], "optB88-vdW": [1.47, 1.47, 4.7, 7.2, 9.0], "RPBE": [-0.14, 0.0, 13.0, 13.1, 13.1], "log10_prefactor": 20.2}, {"step": "AlH(CH3)2* → AlH(CH3)* + CH3*", "times": "2", "rev-vdW-DF2": [-0.05, 0.25, 9.3, 9.8, 10.1], "r²SCAN+rVV10": [-0.07, 0.17, 10.3, 10.6, 10.8], "optB88-vdW": [0.0, 0.3, 8.8, 9.4, 9.8], "RPBE": [-0.04, 0.36, 8.3, 8.9, 9.4], "bonds_at_the_saddle": "Al–C 2.48 Å", "log10_prefactor": 12.0}, {"step": "Al(CH3)2* + CH3* → Al(CH3)3*, with no saddle by assumption", "times": "4", "note": "Many starts of Al(CH3)3* fell apart as they relaxed on the learned potential PET-MAD, so the simulation lets it split and rejoin with no saddle, beside any path that has one. DFT didn't test that.", "reaction_energy_eV": {"rev-vdW-DF2": 0.31, "r²SCAN+rVV10": 0.38, "optB88-vdW": 0.32, "RPBE": 0.43}}, {"step": "Al(CH3)3* → Al(CH3)3(g)", "times": "4", "rev-vdW-DF2": [0.87, 0.87, 8.7, 10.1, 11.1], "r²SCAN+rVV10": [1.08, 1.08, 6.4, 8.3, 9.5], "optB88-vdW": [0.9, 0.9, 8.4, 9.9, 10.9], "RPBE": [0.03, 0.03, 13.0, 13.1, 13.1], "log10_prefactor": 17.8}, {"step": "AlH(CH3)* + H* → AlH2(CH3)*", "times": "2", "rev-vdW-DF2": [0.1, 0.29, 9.6, 10.1, 10.5], "r²SCAN+rVV10": [0.26, 0.38, 8.7, 9.3, 9.8], "optB88-vdW": [0.06, 0.29, 9.6, 10.2, 10.5], "RPBE": [0.14, 0.35, 9.0, 9.6, 10.0], "bonds_at_the_saddle": "Al–H 2.51 Å", "log10_prefactor": 12.7}, {"step": "AlH2(CH3)* → AlH2* + CH3*", "times": "2", "rev-vdW-DF2": [0.26, 0.57, 6.6, 7.6, 8.4], "r²SCAN+rVV10": [0.16, 0.41, 8.3, 9.1, 9.6], "optB88-vdW": [0.27, 0.57, 6.6, 7.6, 8.4], "RPBE": [0.34, 0.73, 4.9, 6.3, 7.2], "bonds_at_the_saddle": "Al–C 2.57 Å", "log10_prefactor": 12.7}, {"step": "AlH2* → AlH* + H*", "times": "2", "rev-vdW-DF2": [-0.13, 0.32, 10.1, 10.7, 11.1], "r²SCAN+rVV10": [-0.33, 0.19, 11.5, 11.8, 12.0], "optB88-vdW": [-0.04, 0.4, 9.3, 10.0, 10.4], "RPBE": [-0.23, 0.25, 10.9, 11.3, 11.6], "bonds_at_the_saddle": "Al–H 2.24 Å", "log10_prefactor": 13.5}, {"step": "AlH* → Al* + H*", "times": "2", "rev-vdW-DF2": [-0.29, 0.28, 10.0, 10.5, 10.8], "r²SCAN+rVV10": [-0.44, 0.32, 9.6, 10.1, 10.5], "optB88-vdW": [-0.25, 0.29, 9.9, 10.4, 10.7], "RPBE": [-0.23, 0.38, 8.9, 9.6, 10.0], "bonds_at_the_saddle": "Al–H 2.01 Å", "log10_prefactor": 12.9}, {"step": "CuAl(s) + Al* → CuAl2(s)", "reaction_energy_eV": {"rev-vdW-DF2": -0.08, "r²SCAN+rVV10": 0.05, "optB88-vdW": -0.08, "RPBE": -0.08}}, {"step": "2 H* → H2*", "times": "7/2", "rev-vdW-DF2": [0.45, 1.13, 1.8, 3.9, 5.4], "r²SCAN+rVV10": [0.78, 1.2, 1.1, 3.3, 4.8], "optB88-vdW": [0.41, 1.2, 1.1, 3.3, 4.9], "RPBE": [0.34, 1.17, 1.5, 3.6, 5.1], "bonds_at_the_saddle": "H–H 1.23 Å", "log10_prefactor": 13.9}, {"step": "H2* → H2(g)", "times": "7/2", "rev-vdW-DF2": [0.04, 0.04, 11.5, 11.4, 11.4], "r²SCAN+rVV10": [0.04, 0.04, 11.6, 11.5, 11.4], "optB88-vdW": [0.06, 0.06, 11.4, 11.3, 11.3], "RPBE": [-0.01, 0.0, 12.1, 11.9, 11.7], "log10_prefactor": 11.8}]}]}, "competing_reactions": {"fastest_steps_of_each_reactant_and_ligand": {"Cu(Me-amd)*": [{"step": "Cu(Me-amd)* → Cu* + Me-amd*", "values": "as above"}, {"step": "Cu(Me-amd)* + H* → Cu* + HMe-amd*", "rev-vdW-DF2": [0.56, 1.31, -0.6, 1.8, 3.5], "r²SCAN+rVV10": [0.71, 1.47, -2.3, 0.4, 2.3], "optB88-vdW": [0.58, 1.37, -1.2, 1.3, 3.1], "RPBE": [0.3, 1.28, -0.2, 2.1, 3.8], "bonds_at_the_saddle": "Cu–N 2.12 Å, N–H 1.40 Å", "log10_prefactor": 13.4}, {"step": "Cu(Me-amd)* → Cu(CH3NC(CH2)NCH3)* + H*", "rev-vdW-DF2": [0.66, 1.43, -1.8, 0.5, 2.1], "r²SCAN+rVV10": [0.71, 1.56, -3.3, -0.7, 1.1], "optB88-vdW": [0.63, 1.43, -1.8, 0.5, 2.1], "RPBE": [0.91, 1.77, -5.5, -2.5, -0.4], "bonds_at_the_saddle": "C–H 1.75 Å", "log10_prefactor": 13.0}, {"step": "Cu(Me-amd)* → Cu(Me-amd)(g)", "rev-vdW-DF2": [4.76, 4.76, -30.2, -21.6, -15.6], "r²SCAN+rVV10": [5.46, 5.46, -37.7, -27.8, -20.8], "optB88-vdW": [4.77, 4.77, -30.3, -21.7, -15.6], "RPBE": [3.41, 3.41, -15.8, -9.7, -5.5], "log10_prefactor": 20.3}], "AlH(CH3)2*": [{"step": "AlH(CH3)2* → Al(CH3)2* + H*", "values": "as above"}, {"step": "AlH(CH3)2* → AlH(CH3)* + CH3*", "values": "as above"}, {"step": "AlH(CH3)2* → AlH(CH3)2(g)", "rev-vdW-DF2": [1.37, 1.37, 3.1, 5.5, 7.1], "r²SCAN+rVV10": [1.66, 1.66, 0.0, 2.9, 4.9], "optB88-vdW": [1.39, 1.39, 2.9, 5.3, 6.9], "RPBE": [0.76, 0.76, 9.6, 10.8, 11.7], "log10_prefactor": 17.5}], "Me-amd*": [{"step": "Me-amd* → CH3CNCH3* + CH3N*", "rev-vdW-DF2": [-0.11, 1.09, 2.1, 4.0, 5.3], "r²SCAN+rVV10": [-0.19, 1.15, 1.5, 3.5, 4.8], "optB88-vdW": [-0.18, 1.05, 2.5, 4.3, 5.6], "RPBE": [-0.02, 1.37, -0.9, 1.5, 3.2], "bonds_at_the_saddle": "C–N 2.16 Å", "log10_prefactor": 13.6}, {"step": "Me-amd* → CH3NC(CH2)NCH3* + H*", "rev-vdW-DF2": [0.53, 1.31, 0.3, 2.4, 3.9], "r²SCAN+rVV10": [0.5, 1.2, 1.5, 3.4, 4.7], "optB88-vdW": [0.52, 1.36, -0.2, 2.0, 3.5], "RPBE": [0.84, 1.7, -3.8, -1.0, 1.0], "bonds_at_the_saddle": "C–H 1.74 Å", "log10_prefactor": 13.9}], "CH3*": [{"step": "CH3* → CH2* + H*", "rev-vdW-DF2": [0.57, 1.35, -0.9, 1.4, 3.0], "r²SCAN+rVV10": [0.5, 1.33, -0.6, 1.6, 3.2], "optB88-vdW": [0.6, 1.42, -1.6, 0.8, 2.5], "RPBE": [0.72, 1.47, -2.1, 0.4, 2.2], "bonds_at_the_saddle": "C–H 1.92 Å", "log10_prefactor": 13.3}, {"step": "CH3* → CH3(g)", "rev-vdW-DF2": [2.19, 2.19, -6.5, -2.7, 0.0], "r²SCAN+rVV10": [2.18, 2.18, -6.4, -2.6, 0.1], "optB88-vdW": [2.18, 2.18, -6.4, -2.6, 0.0], "RPBE": [1.79, 1.79, -2.3, 0.8, 2.9], "log10_prefactor": 16.6}]}, "the_precursor_alone": {"about": "One dose and purge of the precursor on the clean face at 400 °C, in rev-vdW-DF2's simulation.", "gases_given_off_less_taken_up_per_nm2": {"HCN(g)": 94, "CH3CHNCH3(g)": 94, "[Cu(Me-amd)]2(g)": -64, "H2(g)": 41, "HMe-amd(g)": 29, "C2H2(g)": 2.1, "C2H4(g)": 2.0}, "left_on_each_nm2": {"Cu*": 6.5, "N*": 4.1, "CH3NC(CH)N*": 1.6, "C*": 1.2, "CHCN*": 0.13}, "one_of_its_routes": "[Cu(Me-amd)]2(g) → 2 Cu(s) + HMe-amd(g) + CH3CHNCH3(g) + HCN(g)", "steps": [{"step": "[Cu(Me-amd)]2(g) → 2 Cu(Me-amd)*", "values": "as above"}, {"step": "Cu(Me-amd)* → Cu* + Me-amd*", "times": "2", "values": "as above"}, {"step": "Me-amd* → CH3CNCH3* + CH3N*", "values": "as above"}, {"step": "CH3N* → CH2N* + H*", "rev-vdW-DF2": [0.56, 1.36, 0.0, 2.2, 3.8], "r²SCAN+rVV10": [0.41, 1.42, -0.7, 1.7, 3.3], "optB88-vdW": [0.55, 1.41, -0.6, 1.8, 3.4], "RPBE": [0.98, 1.48, -1.3, 1.2, 2.9], "bonds_at_the_saddle": "C–H 1.67 Å", "log10_prefactor": 14.2}, {"step": "CH2N* → HCN* + H*", "rev-vdW-DF2": [0.42, 1.08, 3.2, 5.0, 6.2], "r²SCAN+rVV10": [0.42, 1.2, 2.0, 4.0, 5.4], "optB88-vdW": [0.47, 1.16, 2.4, 4.3, 5.6], "RPBE": [0.37, 1.04, 3.6, 5.3, 6.5], "bonds_at_the_saddle": "C–H 1.86 Å", "log10_prefactor": 14.5}, {"step": "Me-amd* + H* → HMe-amd*", "rev-vdW-DF2": [0.45, 1.18, 0.9, 3.1, 4.6], "r²SCAN+rVV10": [0.42, 1.29, -0.2, 2.1, 3.8], "optB88-vdW": [0.51, 1.27, 0.0, 2.3, 3.9], "RPBE": [0.33, 1.35, -0.8, 1.6, 3.4], "bonds_at_the_saddle": "N–H 1.41 Å", "log10_prefactor": 13.5}, {"step": "HMe-amd* → HMe-amd(g)", "rev-vdW-DF2": [1.49, 1.49, 2.8, 5.4, 7.1], "r²SCAN+rVV10": [1.78, 1.78, -0.2, 2.9, 5.0], "optB88-vdW": [1.54, 1.54, 2.3, 4.9, 6.8], "RPBE": [0.5, 0.5, 13.0, 13.1, 13.1], "log10_prefactor": 18.5}, {"step": "CH3CNCH3* + H* → CH3CHNCH3*", "rev-vdW-DF2": [-0.16, 0.73, 5.5, 6.8, 7.8], "r²SCAN+rVV10": [0.03, 0.96, 3.1, 4.8, 6.0], "optB88-vdW": [-0.19, 0.75, 5.3, 6.7, 7.6], "RPBE": [-0.05, 0.73, 5.5, 6.8, 7.7], "bonds_at_the_saddle": "C–H 1.54 Å", "log10_prefactor": 13.2}, {"step": "CH3CHNCH3* → CH3CHNCH3(g)", "rev-vdW-DF2": [1.35, 1.35, 4.7, 7.0, 8.7], "r²SCAN+rVV10": [1.51, 1.51, 3.0, 5.6, 7.5], "optB88-vdW": [1.44, 1.44, 3.7, 6.3, 8.0], "RPBE": [0.28, 0.28, 13.0, 13.1, 13.1], "log10_prefactor": 18.9}, {"step": "HCN* → HCN(g)", "rev-vdW-DF2": [1.49, 1.49, 1.6, 4.3, 6.2], "r²SCAN+rVV10": [1.55, 1.55, 1.0, 3.8, 5.7], "optB88-vdW": [1.51, 1.51, 1.4, 4.1, 6.0], "RPBE": [0.63, 0.63, 10.8, 11.9, 12.7], "log10_prefactor": 17.4}, {"step": "Cu* → Cu(s)", "times": "2", "values": "as above"}]}, "by_thermodynamics": {"about": "Each reactant's most favourable overall reaction by itself or with the film, whatever its rate, among the calculated solids and this network's gases, by rev-vdW-DF2's free energy at 300 °C.", "[Cu(Me-amd)]2": {"reaction": "50/3 CuAl2(s) + [Cu(Me-amd)]2(g) → 8/3 Al4C3(s) + 56/3 CuAl(s) + 4 AlN(s) + 9 H2(g)", "electronic energy, and free energy at 200, 300 and 400 °C with each gas at 1 bar, in eV": {"rev-vdW-DF2": [-14.93, -20.02, -20.63, -21.26], "r²SCAN+rVV10": [-17.41, -22.5, -23.11, -23.74], "optB88-vdW": [-17.39, -22.48, -23.1, -23.72], "RPBE": [-9.84, -14.93, -15.54, -16.17]}, "agreement": "The functionals agree on the sign at 300 °C, where they differ by up to 7.57 eV, or 37% of its mean size."}, "AlH(CH3)2": {"reaction": "5/3 CuAl2(s) + AlH(CH3)2(g) → 2/3 Al4C3(s) + 5/3 CuAl(s) + 7/2 H2(g)", "electronic energy, and free energy at 200, 300 and 400 °C with each gas at 1 bar, in eV": {"rev-vdW-DF2": [-0.55, -1.9, -2.07, -2.25], "r²SCAN+rVV10": [-0.7, -2.04, -2.22, -2.4], "optB88-vdW": [-0.76, -2.11, -2.28, -2.46], "RPBE": [0.45, -0.9, -1.07, -1.25]}, "agreement": "The functionals agree on the sign at 300 °C, where they differ by up to 1.21 eV, or 63% of its mean size."}}, "decomposition_in_the_gas": {"method": "Single points in Gaussian bases in our DFT code, on PBE0-D3(BJ) structures, for the single steps that a search with the learned potential OrbMol-v2 found likeliest. Saddles have transition-state theory's rates, and bonds that break without one a ceiling, from rejoining at every collision. The rates are for 10 Pa of the vapour in 100 Pa of N2, and are forward ones alone, so less is lost where the products rejoin. Surfaces, chains and routes of several steps aren't counted, and can be far faster. Against 5 measured rates of silanes' and aluminium alkyls' eliminations at high pressure, the rates were off by a mean factor of 18.1 in ωB97M-V, 19.8 in PBE0-D3(BJ) and 86.0 in r²SCAN-D4. As free-energy barriers, in ωB97M-V, 8 differences between them of over 0.2 eV (0.68 on average) were 29% off, and 100% had the right sign. So ωB97M-V missed our pass mark (tenfold, with differences under 50% off and 85% right in sign). No transition metal's rate was checked, nor the slowing at low pressure. These rates aren't in the simulation.", "[Cu(Me-amd)]2": {"fastest_at_400_°C": "Cu(Me-amd) → CuH + CH3NC(CH3)NCH2", "doubts": ["These are the rates of the route through single Cu(Me-amd) alone, and neither the vapour's rate nor a ceiling on it: at 300 °C it's mostly oligomers, which may decompose far faster by themselves."], "log10 of the calculated channels' forward rate per second at 200, 300 and 400 °C": {"ωB97M-V": [-14.0, -7.5, -3.3], "PBE0-D3(BJ)": [-16.1, -9.0, -4.3], "r²SCAN-D4": [-18.1, -10.8, -6.0], "ωB97M(2)": [-18.1, -10.6, -5.7], "CCSD(T)": [-17.8, -10.3, -5.5]}, "notes_on_the_results": {"doubts": ["The splitting of Cu2(Me-amd)2 isn't counted as decomposition. In ωB97M-V, under 0.1% of the formula units in 10 Pa are single Cu(Me-amd) at 100 °C, and under 0.1% at 400 °C. The total lacks their reactions with each other, and the oligomers' own channels."]}}, "AlH(CH3)2": {"fastest_at_400_°C": "AlH(CH3)2 → AlH(CH3) + CH3", "log10 of a ceiling on the calculated channels' forward rate per second at 200, 300 and 400 °C": {"ωB97M-V": [-20.9, -14.0, -9.5], "PBE0-D3(BJ)": [-19.9, -12.5, -7.8], "r²SCAN-D4": [-18.8, -11.5, -6.9], "ωB97M(2)": [-21.1, -13.9, -9.3], "CCSD(T)": [-20.2, -13.2, -8.7]}, "notes_on_the_results": {"doubts": ["The splitting of Al2H2(CH3)4 or Al3H3(CH3)6 isn't counted as decomposition. In ωB97M-V, under 0.1% of the formula units in 10 Pa are single AlH(CH3)2 at 100 °C, and 99.9% at 400 °C. The total lacks their reactions with each other, and the oligomers' own channels."]}}}}, "simulated_growth": {"about": "Simulated every 25 °C. Growth is the metal's atoms a nm² in the last cycle, and counts from 0.15. It's unlimited, as in chemical vapour deposition, if it's over 30 or if a dose of the precursor by itself still deposits over a quarter as much after 200 to 1,900 s of it, on the shared steps, which lack any traps or routes that this cycle's add. That deposit may then still be changing, by tenfold or more. What one reactant deposits otherwise is named at about that share, and etching is a net loss of the metal. Such rates assume an endless supply of gas. Self-limited growth needn't be saturated, since the cycle may clear the residues that stop a reactant by itself. A window is where growth is self-limited, the metal's share of the deposit is within 9 at.% of the film's, the precursor doesn't go on depositing with its residues, and no foreign solid is named. One is named only if it's favoured at the end of every dose (in unlimited growth, of the precursor's), among the elements and the incomplete set of compounds, nearly all binary, that were calculated. The face also has to hold over one atom a nm² of each of its foreign elements, even if only in whole ligands, so a solid may be favoured within a window too. Of several, the one that gains most for each of its atoms is named, though another may be more stable. All four functionals put every checked deposition from a halide, a carbonyl or RuO4 too far uphill, by about half of its enthalpy's mean size, so a lack of growth, or etching, may be false even where they agree.", "doubt": "Any metal from the precursor by itself grows at this compound face's rates, though it would soon cover the face, so such growth may be false. As the precursor lands, a ligand already lets go of much of its hold on the metal, so its binding includes that, and its first barriers aren't those of the whole molecule. Whether a search finds such a form is partly chance, and can make similar precursors' binding differ by over 2 eV. The precursor's carbon has no sink in the model's main runs, so any that stays shuts the face, and limits the growth by assumption. A lack of deposition by the precursor alone, or a window's upper end, is therefore no sign that it's stable. In the other limit, if its carbon can also become graphite with no barrier, which may be too easy, the precursor alone first goes on depositing at 400 °C in rev-vdW-DF2. Only bare C atoms and chains become graphite, so any other fragments can jam the face, and delay that by over 100 K. In rev-vdW-DF2 at 50 to 125 and 250 to 400 °C a dose converts or removes nearly all of the main solid in the one layer within reach, so with a deeper reach it might go on. Near or below the simulated amounts of Cu*, Me-amd*, C* and N*, DFT's layers rebuild the face or react, so their saturation is unsure, and a real face may go on reacting.", "rev-vdW-DF2": {"outcomes": {"50 °C": "growth; a dose converts or removes nearly all of the main solid within reach, so the amounts may depend on that assumed depth; the co-reactant by itself, from the clean face, goes on depositing its own metal", "75 °C": "the cycles deposit an excess of the co-reactant's metal, off the film's composition, with solid Al4C3 favoured; a dose converts or removes nearly all of the main solid within reach, so the amounts may depend on that assumed depth; the co-reactant by itself, from the clean face, goes on depositing its own metal", "100 to 125 °C": "the cycles deposit an excess of the co-reactant's metal, off the film's composition, with solid AlN favoured; a dose converts or removes nearly all of the main solid within reach, so the amounts may depend on that assumed depth; the co-reactant by itself, from the clean face, goes on depositing its own metal", "150 to 225 °C": "the cycles deposit an excess of the co-reactant's metal, off the film's composition, with solid AlN favoured; the co-reactant by itself, from the clean face, goes on depositing its own metal", "250 to 325 °C": "the cycles deposit an excess of the co-reactant's metal, off the film's composition, with solid AlN favoured; a dose converts or removes nearly all of the main solid within reach, so the amounts may depend on that assumed depth; the co-reactant by itself, from the clean face, goes on depositing its own metal", "350 °C": "the cycles deposit an excess of the co-reactant's metal, off the film's composition, with solid Al4C3 favoured; a dose converts or removes nearly all of the main solid within reach, so the amounts may depend on that assumed depth; the co-reactant by itself, from the clean face, goes on depositing its own metal", "375 to 600 °C": "unlimited growth, off the film's composition, with solid C favoured; a dose converts or removes nearly all of the main solid within reach, so the amounts may depend on that assumed depth; the co-reactant by itself, from the clean face, goes on depositing its own metal", "625 to 650 °C": "unlimited growth, off the film's composition, with solid C favoured; the co-reactant by itself, from the clean face, goes on depositing its own metal"}, "°C": [100, 150, 200, 250, 300, 350, 400], "Cu in a cycle": [13, 4.6, 3.4, 8.5, 15, 28, 35], "Al in a cycle": [400, 6600, 63000, 380000, 1500000, 3500000, 3900000], "Cu from the precursor alone, with no sink for its carbon": [0.026, 0, 0, 0, 0, 0.02, 0.31], "Cu from the precursor alone, if its residues can form solids, and its carbon graphite, with no barrier": [0.026, 0, 0, 0, 0, 0.017, 0.19], "atoms from AlH(CH3)2 alone, in one dose after a long exposure of the clean face": [400, 6600, 63000, 380000, 1500000, 3500000, 3900000], "C left in broken ligands by its first dose": [0.63, 7.9, 9.2, 9.8, 12, 12, 6.2]}, "r²SCAN+rVV10": {"outcomes": {"50 °C": "no growth of CuAl2, with solid AlN favoured; the co-reactant by itself, from the clean face, goes on depositing its own metal", "75 °C": "the cycles deposit an excess of the co-reactant's metal, off the film's composition, with solid Al4C3 favoured; a dose converts or removes nearly all of the main solid within reach, so the amounts may depend on that assumed depth; the co-reactant by itself, from the clean face, goes on depositing its own metal", "100 to 125 °C": "the cycles deposit an excess of the co-reactant's metal, off the film's composition, with solid AlN favoured; a dose converts or removes nearly all of the main solid within reach, so the amounts may depend on that assumed depth; the co-reactant by itself, from the clean face, goes on depositing its own metal", "150 °C": "the cycles deposit an excess of the co-reactant's metal, off the film's composition, with solid AlN favoured; the co-reactant by itself, from the clean face, goes on depositing its own metal", "175 °C": "growth, off the film's composition, with solid AlN favoured; the co-reactant by itself, from the clean face, goes on depositing its own metal", "200 to 225 °C": "the cycles deposit an excess of the co-reactant's metal, off the film's composition, with solid AlN favoured; the co-reactant by itself, from the clean face, goes on depositing its own metal", "250 to 275 °C": "the cycles deposit an excess of the co-reactant's metal, with solid AlN favoured; the co-reactant by itself, from the clean face, goes on depositing its own metal", "300 °C": "the cycles deposit an excess of the co-reactant's metal, off the film's composition, with solid AlN favoured; the co-reactant by itself, from the clean face, goes on depositing its own metal", "325 to 375 °C": "the cycles deposit an excess of the co-reactant's metal, off the film's composition, with solid AlN favoured; a dose converts or removes nearly all of the main solid within reach, so the amounts may depend on that assumed depth; the co-reactant by itself, from the clean face, goes on depositing its own metal", "400 to 425 °C": "the cycles deposit an excess of the co-reactant's metal, off the film's composition, with solid Al4C3 favoured; a dose converts or removes nearly all of the main solid within reach, so the amounts may depend on that assumed depth; the co-reactant by itself, from the clean face, goes on depositing its own metal", "450 to 525 °C": "the cycles deposit an excess of the co-reactant's metal, off the film's composition, with solid C favoured; a dose converts or removes nearly all of the main solid within reach, so the amounts may depend on that assumed depth; the co-reactant by itself, from the clean face, goes on depositing its own metal", "550 to 650 °C": "unlimited growth, off the film's composition, with solid C favoured; a dose converts or removes nearly all of the main solid within reach, so the amounts may depend on that assumed depth; the co-reactant by itself, from the clean face, goes on depositing its own metal"}, "°C": [100, 150, 200, 250, 300, 350, 400], "Cu in a cycle": [12, 6.0, 2.4, 0.12, 4.6, 8.0, 15], "Al in a cycle": [2500, 280, 74, 500, 1100000, 2200000, 3300000], "Cu from the precursor alone, with no sink for its carbon": [0, 0.015, 0, 0, 0, 0, 0.019], "Cu from the precursor alone, if its residues can form solids, and its carbon graphite, with no barrier": [0, 0.015, 0, 0, 0, 0, 0.0078], "atoms from AlH(CH3)2 alone, in one dose after a long exposure of the clean face": [2500, 26000, 140000, 450000, 1100000, 2200000, 3300000], "still_changing_in_the_last_cycle": "100 to 275 °C", "C left in broken ligands by its first dose": [1.1, 10, 12, 12, 12, 12, 11], "at_50_°C_where_the_cycles_give_no_growth": {"left_on_each_nm2": {"Me-amd*": 3.5, "Al(Me-amd)*": 2.8, "Cu*": 1.5, "CH3NC(CH2)NCH2*": 0.74}, "most_limiting_step": "AlH(CH3)2* → Al(CH3)2* + H*, in the dose and purge of AlH(CH3)2. Its barrier on the bare face is 0.11 eV. Made ten times faster both ways, it raises the growth a few cycles later from 0.015 to 0.036, the most of 10 tried that pile up no residue. Over the last 20 of 200 more cycles the mean growth is 9.9 with that haste, and 0.0065 without."}}, "optB88-vdW": {"outcomes": {"50 °C": "self-limited growth, off the film's composition; a dose converts or removes nearly all of the main solid within reach, so the amounts may depend on that assumed depth", "75 °C": "self-limited growth, off the film's composition, with solid AlN favoured; a dose converts or removes nearly all of the main solid within reach, so the amounts may depend on that assumed depth", "100 °C": "growth, with solid AlN favoured; a dose converts or removes nearly all of the main solid within reach, so the amounts may depend on that assumed depth; the co-reactant by itself, from the clean face, goes on depositing its own metal", "125 to 150 °C": "the cycles deposit an excess of the co-reactant's metal, off the film's composition, with solid AlN favoured; a dose converts or removes nearly all of the main solid within reach, so the amounts may depend on that assumed depth; the co-reactant by itself, from the clean face, goes on depositing its own metal", "175 to 225 °C": "the cycles deposit an excess of the co-reactant's metal, off the film's composition, with solid AlN favoured; the co-reactant by itself, from the clean face, goes on depositing its own metal", "250 to 300 °C": "the cycles deposit an excess of the co-reactant's metal, off the film's composition, with solid AlN favoured; a dose converts or removes nearly all of the main solid within reach, so the amounts may depend on that assumed depth; the co-reactant by itself, from the clean face, goes on depositing its own metal", "325 to 600 °C": "unlimited growth, off the film's composition, with solid C favoured; a dose converts or removes nearly all of the main solid within reach, so the amounts may depend on that assumed depth; the co-reactant by itself, from the clean face, goes on depositing its own metal", "625 to 650 °C": "unlimited growth, off the film's composition, with solid C favoured; the co-reactant by itself, from the clean face, goes on depositing its own metal"}, "°C": [100, 150, 200, 250, 300, 350, 400], "Cu in a cycle": [13, 5.1, 3.0, 8.3, 26, 44, 53], "Al in a cycle": [32, 420, 5200, 43000, 260000, 900000, 1800000], "Cu from the precursor alone, with no sink for its carbon": [0.0052, 0.16, 0, 0, 0.01, 0.029, 0.4], "Cu from the precursor alone, if its residues can form solids, and its carbon graphite, with no barrier": [0.0052, 0.16, 0, 0, 0.0099, 0.03, 0.31], "atoms from AlH(CH3)2 alone, in one dose after a long exposure of the clean face": [19, 420, 5200, 43000, 260000, 900000, 1800000], "C left in broken ligands by its first dose": [0.48, 9.4, 7.6, 4.3, 7.1, 12, 4.3]}, "RPBE": {"outcomes": {"50 to 75 °C": "self-limited growth, off the film's composition", "100 °C": "growth, off the film's composition; the co-reactant by itself, from the clean face, goes on depositing its own metal", "125 °C": "growth, with solid AlN favoured; the co-reactant by itself, from the clean face, goes on depositing its own metal", "150 °C": "the cycles deposit an excess of the co-reactant's metal, off the film's composition, with solid AlN favoured; a dose converts or removes nearly all of the main solid within reach, so the amounts may depend on that assumed depth; the co-reactant by itself, from the clean face, goes on depositing its own metal", "175 °C": "the cycles deposit an excess of the co-reactant's metal, off the film's composition, with solid AlN favoured; the co-reactant by itself, from the clean face, goes on depositing its own metal", "200 to 250 °C": "the cycles deposit an excess of the co-reactant's metal, off the film's composition, with solid Al4C3 favoured; a dose converts or removes nearly all of the main solid within reach, so the amounts may depend on that assumed depth; the co-reactant by itself, from the clean face, goes on depositing its own metal", "275 to 500 °C": "unlimited growth, off the film's composition, with solid C favoured; a dose converts or removes nearly all of the main solid within reach, so the amounts may depend on that assumed depth; the co-reactant by itself, from the clean face, goes on depositing its own metal", "525 °C": "unlimited growth, off the film's composition; a dose converts or removes nearly all of the main solid within reach, so the amounts may depend on that assumed depth; the co-reactant by itself, from the clean face, goes on depositing its own metal", "550 to 600 °C": "unlimited growth, off the film's composition, with solid AlN favoured; a dose converts or removes nearly all of the main solid within reach, so the amounts may depend on that assumed depth; the co-reactant by itself, from the clean face, goes on depositing its own metal", "625 to 650 °C": "unlimited growth, off the film's composition, with solid AlN favoured; the co-reactant by itself, from the clean face, goes on depositing its own metal"}, "°C": [100, 150, 200, 250, 300, 350, 400], "Cu in a cycle": [7.5, 4.6, 6.0, 17, 44, 75, 260], "Al in a cycle": [7.6, 45, 490, 2600, 4600, 6100, 8000], "Cu from the precursor alone, with no sink for its carbon": [0, 0.018, 0.023, 0.66, 0.82, 0.59, 1.1], "Cu from the precursor alone, if its residues can form solids, and its carbon graphite, with no barrier": [0, 0.018, 0.023, 0.66, 0.82, 0.34, 0.23], "atoms from AlH(CH3)2 alone, in one dose after a long exposure of the clean face": [2.2, 46, 490, 2600, 4500, 6000, 7700], "C left in broken ligands by its first dose": [0, 0.29, 4.4, 4.6, 0.53, 0.042, 0.09]}, "rev-vdW-DF2, if every adsorbate crowds every other": {"50 to 75 °C": "no growth of CuAl2, with solid AlN favoured; the co-reactant by itself, from the clean face, goes on depositing its own metal", "100 to 175 °C": "no growth of CuAl2, with solid C favoured; the co-reactant by itself, from the clean face, goes on depositing its own metal", "200 to 225 °C": "the cycles deposit an excess of the co-reactant's metal, off the film's composition, with solid AlN favoured; the co-reactant by itself, from the clean face, goes on depositing its own metal", "250 °C": "unlimited growth, off the film's composition, with solid C favoured; the co-reactant by itself, from the clean face, goes on depositing its own metal", "275 °C": "the cycles deposit an excess of the co-reactant's metal, off the film's composition, with solid AlN favoured; the co-reactant by itself, from the clean face, goes on depositing its own metal", "300 °C": "the cycles deposit an excess of the co-reactant's metal, off the film's composition, with solid Al4C3 favoured; a dose converts or removes nearly all of the main solid within reach, so the amounts may depend on that assumed depth; the co-reactant by itself, from the clean face, goes on depositing its own metal", "325 °C": "unlimited growth, off the film's composition, with solid C favoured; a dose converts or removes nearly all of the main solid within reach, so the amounts may depend on that assumed depth; the co-reactant by itself, from the clean face, goes on depositing its own metal", "350 to 550 °C": "unlimited growth, off the film's composition, with solid AlN favoured; a dose converts or removes nearly all of the main solid within reach, so the amounts may depend on that assumed depth; the co-reactant by itself, from the clean face, goes on depositing its own metal", "575 to 650 °C": "unlimited growth, off the film's composition, with solid AlN favoured; the co-reactant by itself, from the clean face, goes on depositing its own metal"}}, "one_simulated_cycle": {"about": "Cycle 100 of rev-vdW-DF2's simulation at 50 °C, on each nm². Only the largest amounts are given.", "doses": [{"dose": "[Cu(Me-amd)]2", "gases_given_off_less_taken_up": {"[Cu(Me-amd)]2(g)": -7.5, "AlH2(Me-amd)(g)": 3.7, "AlH2(CH3)(g)": 3.3, "Al(Me-amd)(CH3)2(g)": 3.0, "HMe-amd(g)": 2.3, "AlH(CH3)2(g)": 0.0074}, "left_after_its_purge": {"Me-amd*": 3.4, "Al(Me-amd)*": 2.7, "Cu*": 0.93, "CH3N*": 0.3, "Al*": 0.3}, "change_in_solids": {"CuAl(s)": 8.3, "CuAl2(s)": -4.4, "Cu9Al4(s)": 1.1}}, {"dose": "AlH(CH3)2", "gases_given_off_less_taken_up": {"Al(CH3)3(g)": 67, "H2(g)": 47, "[AlH(CH3)2]2(g)": -41, "AlH(CH3)2(g)": -29, "Al(Me-amd)(CH3)2(g)": 5.6, "AlH2(Me-amd)(g)": 0.47, "AlH2(CH3)(g)": 0.3}, "left_after_its_purge": {"Al*": 9.9, "AlH2(CH3)*": 5.2, "H*": 4.5, "CH3*": 2.1, "AlH(CH3)*": 1.5, "Al(CH3)*": 0.46}, "change_in_solids": {"CuAl2(s)": 17, "CuAl(s)": -5.7, "Cu9Al4(s)": -1.1, "Cu2Al3(s)": 0.054}}], "atoms_still_piling_up_in_each_cycle": {"H": 0.0063}}, "simulated_window_up_to_400_°C": {"rev-vdW-DF2": "none", "r²SCAN+rVV10": "none", "optB88-vdW": "none", "RPBE": "none", "agreement": "No functional has one.", "rev-vdW-DF2, if every adsorbate crowds every other": "none", "solids_within_a_cycle": "At 50 °C rev-vdW-DF2 favours solid AlN after [Cu(Me-amd)]2, by 0.81 eV an atom. The model keeps such atoms on top, for another dose to remove, so a real film may be less pure, or that solid.", "self-limited growth, without the window's other conditions": {"rev-vdW-DF2": "none", "r²SCAN+rVV10": "none", "optB88-vdW": "50 to 75 °C", "RPBE": "50 to 75 °C"}}}